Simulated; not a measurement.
{"formula": "La3CoIn3Si2", "space_group": "P-62m", "property": "plasma frequency and Fermi velocity", "method": {"name": "r²SCAN", "program": "The DFT code and BoltzTraP2 26.3.1", "known_error": "In our tests on 28 metals, its plasma frequencies missed the measured ones by 13% in the median and were mostly too high, most of all in the magnets Fe and FeSn, at 1.7 and 2.6 times the measured."}, "notes": ["BoltzTraP2 interpolated the bands from 60 irreducible k-points. The sums over the Fermi surface are at 300 K, without spin–orbit coupling. The plasma frequency is Drude's, unscreened. All electrons are taken to have one mean free path λ, which isn't calculated. Correlations that make electrons heavier are left out.", "These are the figures of the magnetic order that is given, and can change much with that order.", "The remaining notes are on the crystal's structure and ground state.", "r²SCAN puts the magnetic metals Cr, Fe and Co too low in energy beside many of their compounds, so one that has been made can seem unstable, most of all where that element is among its competing phases.", "r²SCAN can give a metal moments that are too large, or that the real one lacks, and can choose the wrong order."], "values": {"plasma_frequency_eV": 2.01, "rms_fermi_velocity_1e5_m_per_s": 3.48, "resistivity_times_mean_free_path_1e-16_ohm_m2": 45.0, "lowest_plasma_frequency_eV": 1.84, "highest_plasma_frequency_eV": 2.32, "resistivity_times_mean_free_path_along_best_axis_1e-16_ohm_m2": 33.6, "resistivity_times_mean_free_path_along_worst_axis_1e-16_ohm_m2": 54.1}, "structure": {"cell": {"a": 7.482, "c": 4.451}, "sites": [["La", "3f", 0.4011, 0, 0], ["Co", "1a", 0, 0, 0], ["In", "3g", 0.7618, 0, 0.5], ["Si", "2d", "1/3", "2/3", 0.5]], "relaxed_in": "r²SCAN", "starting_structure": "a guess, made by putting other elements into a known structure and scaling its cell"}, "ground_state": {"method": "r²SCAN", "program": "dft", "energy_above_hull_meV_per_atom": 106, "magnetic_order": "antiferromagnetic"}, "notes_on_the_results": {"notes": ["The plasma frequency is 1.84 eV in the ab plane and 2.32 along c, with a root mean square of 2.01. On their own k-mesh, these sums have 0.31 states per eV and atom at the Fermi level.", "The resistivity times λ is 54.1 × 10⁻¹⁶ Ω m² in the ab plane and 33.6 along c, with a harmonic mean of 45.0."]}, "run_times": {"this_property": ["r²SCAN single point with band energies, 3 runs (18 atoms, 294 k-points, spin-polarised): from 43 s (bands at 32 k-points) to 2.8 min (bands at 320 k-points) on 16 vCPUs (AMD EPYC), summing to 4.5 min.", "BoltzTraP2, band interpolation and Boltzmann transport, 2 runs (18 atoms): 4 s (18 bands, 32 irreducible k-points) and 4 s (20 bands, 60 irreducible k-points) on 4 vCPUs (AMD EPYC).", "Together these used 73 vCPU-minutes."]}}